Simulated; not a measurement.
{"formula": "La2S3", "space_group": "Pnma", "property": "point defect", "of": {"defect": "S vacancy", "site": ["S", "4c", 0.3714, 0.25, 0.567]}, "method": {"name": "DD-RSH-CAM supercell at one k-point, with the atoms held where r²SCAN+rVV10 left them after a search in PBEsol, and corrected for its size", "program": "VASP 6.6.1, with our DFT code for the band gap and the permittivities, and pydefect 0.10.1 for the correction", "known_error": "Seven anion vacancies' levels were 0.2 eV from measured ones on average."}, "notes": ["A shallow level's depth isn't the hybrid's own, since the model takes its mass and permittivity from the study in r²SCAN.", "The remaining notes are on the crystal's structure and ground state.", "The gap in r²SCAN+rVV10 is typically 20 to 30% too narrow, by our tests."], "caution": "Some of these results are doubtful; see the notes after them.", "values": {"host_band_gap_eV": 1.92, "stable_charges": [2, 1, 0], "further_charges_may_be_stable": true, "transition_levels": [{"charges": "+2/+1", "above_valence_band_eV": 1.84, "below_conduction_band_eV": 0.08, "kind": "shallow donor"}, {"charges": "+1/0", "above_valence_band_eV": 1.9, "below_conduction_band_eV": 0.02, "kind": "shallow donor"}]}, "structure": {"cell": {"a": 7.587, "b": 4.15, "c": 15.844}, "sites": [["La", "4c", 0.145, 0.25, 0.2045], ["La", "4c", 0.2645, 0.25, 0.9558], ["S", "4c", 0.0103, 0.25, 0.3903], ["S", "4c", 0.1462, 0.25, 0.7802], ["S", "4c", 0.3714, 0.25, 0.567]], "relaxed_in": "r²SCAN+rVV10", "starting_structure": "a measured one from the Crystallography Open Database"}, "ground_state": {"method": "r²SCAN+rVV10", "program": "our DFT code", "energy_above_hull_meV_per_atom": 0, "magnetic_order": "none"}, "notes_on_the_results": {"notes": ["Charges from +2 to 0 were calculated, in a supercell of 80 atoms whose images lie 11.2 Å apart. There, at one mean-value k-point, away from Γ, VASP relaxed seven defect structures with PBEsol, and then, with r²SCAN+rVV10, the best at each charge that the defect held. A relaxation stops, often at its first step in the second functional, once it is predicted to gain under 4 meV more in the first or 8 meV in the second, and that gain is counted. One that runs out of steps may have up to 50 meV left. The size correction (after Kumagai and Oba) uses a static permittivity of 18 to 20 by axis. Of three sites it is on the one that is lowest at a charge of +2, by 0.21 and 0.46 eV in PBEsol. Its other charges were started only there, and on another site its levels may differ.", "VASP then ran DD-RSH-CAM on two of the defect's structures and on the perfect cell, with the atoms held. Those are the states that were stable in r²SCAN or might become so, and the hybrid hasn't tested any other charge. The valence-band top is the perfect cell's highest level, moved by r²SCAN's step from its k-point to the true top, and the gap of 1.9 eV is DD-RSH-CAM's by our DFT code. DD-RSH-CAM's share of exact exchange falls from 100% at short range to 14% at long range, which is the inverse of the crystal's electronic permittivity, and is half way between at 0.4 Å.", "As the Fermi level rises through the gap, the defect's charge goes from +2 to +1, then 0. (+2/+1) is shallow: no deeper state of its electron was found, and a hydrogen-like model with a calculated band mass of 0.49 free-electron masses binds it by roughly 0.076 eV. (+1/0) is shallow: no deeper state of its electron was found, and a hydrogen-like model with a calculated band mass of 0.49 free-electron masses binds it by roughly 0.019 eV. No negative state was found to be stable in the gap.", "Counting from the valence-band top, the study from r²SCAN+rVV10's energies, in HSE06's gap of 1.7 eV, has (+2/+1) shallow, about 0.076 eV from the conduction-band bottom by a hydrogen-like model; (+1/0) shallow, about 0.019 eV from the conduction-band bottom by a hydrogen-like model.", "At a charge of +2, its 5 nearest La (at first 2.91 to 3.01 Å away) move about 0.2 Å outwards, and its nearest S (at first 3.20 Å away) moves about 0.4 Å inwards.", "In DD-RSH-CAM some of the charge is in a band at a charge of +1, so that state is left out.", "Much of the conduction-band bottom lies on La, whose 4f levels r²SCAN+rVV10 misplaces, so the defect's levels are less sure than usual. No run was made at a negative charge, since the search stops where PBEsol shows no level of the defect's own for more electrons, so such a state isn't ruled out.", "These further numbers aren't settled. A state at a charge of +1 isn't counted, since some of the charge is in a band. If it is counted, then by DD-RSH-CAM's own states, at +2 and +1, (+2/+1) lies 0.10 eV inside the conduction band. The energy of so spread an electron depends on the cell. At its one k-point, the perfect crystal's lowest empty level lies 0.52 eV above the conduction-band bottom, and the electron gains up to 0.21 eV by exchange with itself.", "The remaining notes are on the crystal's structure and ground state.", "Learned potentials relaxed some other structures of this formula and put them higher, and DFT didn't calculate them, so one may still be lower."]}, "run_times": {"this_property": ["Our DFT code, r²SCAN DFPT permittivity and Born charges with their ground state (20 atoms, 40 k-points, further k-points of its own for the field's response): 56 s on 16 vCPUs (AMD EPYC).", "Our DFT code, RPA@r²SCAN dielectric matrix at one q-point with its ground state (20 atoms, 2 k-points, 2,081 empty bands, 150 eV screening cutoff): 2.4 min on 16 vCPUs (Intel Xeon).", "Our DFT code, DD-RSH-CAM single point (20 atoms, 30 k-points): 1.8 min on 32 vCPUs (AMD EPYC).", "Our DFT code, DD-RSH-CAM's screened stand-in single point with band energies (20 atoms, 30 k-points, bands at 1 k-point): 2.5 min on 32 vCPUs (Intel Xeon).", "Our DFT code, r²SCAN single point, 2 runs (20 atoms): 29 s (24 k-points) and 52 s (80 k-points) on 4 vCPUs (AMD EPYC).", "Our DFT code, r²SCAN single point with band energies (20 atoms, 24 k-points, bands at 44 k-points): 15 s on 16 vCPUs (AMD EPYC).", "Our DFT code, r²SCAN single point with band energies (20 atoms, 24 k-points, bands at 4 k-points): 21 s on 4 vCPUs (AMD EPYC).", "Our DFT code, HSE06 single point with band energies (20 atoms, 30 k-points, bands at 1 k-point): 2.1 min on 32 vCPUs (AMD EPYC).", "Our DFT code, r²SCAN single point with band energies (20 atoms, 40 k-points, bands at 4 k-points): 22 s on 4 vCPUs (AMD EPYC).", "Our DFT code, r²SCAN DFPT Γ-point phonons, permittivity and Born charges with their ground state (20 atoms, 40 k-points, further k-points of its own for the field's response): 1.7 min on 16 vCPUs (AMD EPYC).", "pydefect, finite-size charge corrections, 8 runs: 2 to 5 s each on 4 vCPUs, summing to 21 s.", "Its runs, timed or not, include those on the perfect crystal, and the semilocal search for the defect's structures."]}}